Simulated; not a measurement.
{"formula": "Ti2Pd3", "space_group": "Cmcm", "property": "pair of antisites", "of": {"defect": "Pd and Ti on each other's sites", "charge": 0}, "method": {"name": "r²SCAN supercell, relaxed in a fixed cell", "program": "dft", "known_error": "It wasn't checked against measurement; in seven tests a larger cell changed it by up to 0.34 eV, and may change it by more where the two atoms aren't neighbours or leave their sites."}, "notes": ["Those differ slightly, which adds to the error of any difference between the runs, and can by itself fail a check.", "Two nearby atoms of unlike elements, from among Pd and Ti, were exchanged in a supercell of 60 atoms that repeats every 10.0 Å, and all atoms were relaxed in the fixed cell.", "An element's sites are numbered in the order in which the structure lists them."], "values": {"energy_to_exchange_two_nearby_atoms_eV": 0.76}, "structure": {"cell": {"a": 14.291, "b": 4.69, "c": 4.599}, "sites": [["Ti", "8g", 0.1079, 0.2303, 0.25], ["Pd", "4c", 0, 0.7039, 0.25], ["Pd", "8g", 0.1946, 0.719, 0.25]], "relaxed_in": "r²SCAN", "starting_structure": "a measured one from the Crystallography Open Database"}, "ground_state": {"method": "r²SCAN", "program": "dft", "energy_above_hull_meV_per_atom": 0, "magnetic_order": "none"}, "notes_on_the_results": {"notes": ["The cheapest pair is Pd2–Ti (2.61 Å), whose exchange takes 0.76 eV.", "The mean distance to the atoms that were nearest to each site goes from 2.74 to 2.80 Å with Ti on Pd2's site (6 Pd and 4 Ti, which end at 2.61 to 3.02 Å) and from 2.73 to 2.81 Å with Pd on Ti's site (8 Pd and 1 Ti, which end at 2.61 to 3.05 Å).", "The exchanged atoms' moments: Ti +0.6 μB, against +0.0 on its own site. Each is counted in a sphere whose size follows the atom's shortest bond, so part of a change can come from that. It has a moment of 4.07 μB.", "A learned potential (PET-OMat) gave DFT its first guesses, and found no other low minimum by pushing the atoms around this pair, leaving aside any in which it goes back. Also relaxed: Pd2–Ti (2.82 Å), 0.13 eV higher; Pd2–Ti (2.62 Å), 0.15 eV higher; Pd1–Ti (2.91 Å), 0.41 eV higher; Pd2–Ti (2.70 Å), 0.43 eV higher; Pd1–Ti (2.70 Å), 0.62 eV higher; Pd1–Ti (2.79 Å), 0.69 eV higher."]}, "run_times": {"this_property": ["The learned potential PET-OMat, relaxations of a supercell with an antisite pair (60 atoms, 7 defect positions): 33 s on 16 vCPUs (Intel Xeon).", "r²SCAN relaxation in a fixed cell, 15 runs (60 atoms, 18 k-points): from 89 s (5 steps) to 6.3 min (spin-polarised, 6 steps) on 16 vCPUs (AMD EPYC), summing to 52 min.", "r²SCAN single point, 11 runs: from 20 s (10 atoms, 960 k-points) to 5.3 min (60 atoms, 18 k-points, spin-polarised) on 16 vCPUs, summing to 28 min.", "r²SCAN single point (10 atoms, 108 k-points): 15 s on 4 vCPUs (Intel Xeon).", "r²SCAN single point, 2 runs (60 atoms, 160 k-points, spin-polarised): 7.7 to 8.0 min each on 32 vCPUs (AMD EPYC).", "r²SCAN single point, 2 runs (60 atoms, 18 k-points, spin-polarised): 7.5 to 9.6 min each on 16 vCPUs (AMD EPYC).", "Together these used 34 vCPU-hours.", "Its runs, timed or not, include those on the perfect crystal."]}}